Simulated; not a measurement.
{"fragment": "Ni(CH3N(CH3)CH2C(CH3)O)(dmap)", "formula": "NiC10H23N2O2", "abbreviations": {"dmap": "1-dimethylamino-2-propoxide, C5H12NO"}, "face": "NiSi₂(111)", "about": "Part of a network of reactions for the thermal atomic layer deposition of NiSi2 on itself. The slab was cut from the crystal at rev-vdW-DF2's lattice (a = 5.437 Å), and is 10.9 Å thick, with its lowest 50% of atoms held and Si outermost. In rev-vdW-DF2 it had the lowest surface energy of 18 endings of 9 low-index faces that aren't polar, each in its smallest cell, at chemical potentials midway between those of the film's equilibria with its two neighbouring solids. In rev-vdW-DF2's tests of this slab with Cl, CO and an adatom, a finer k-mesh than the energies' moved an energy of adsorption by up to 0.02 eV (2.5%), a wider cell (where the site was the same) by 0.009 eV (1.1%), and more held layers by 0.01 eV (1.2%), where the percentages are of those energies' mean size.", "method": "Plane-wave PAW DFT. rev-vdW-DF2 made the structures and vibrations, from starts that learned potentials proposed, and r²SCAN+rVV10, optB88-vdW and RPBE are single points on those structures. optB88-vdW is close kin to rev-vdW-DF2, so their agreement shows little, and RPBE has no dispersion, so it binds large fragments too weakly. A star marks what is adsorbed. Each fragment is alone in its cell on a clean face, where a film that grows is crowded and rough. Energies are electronic, with no zero-point energy unless they say so. The slab is Ni48Si96, with its lowest 72 atoms held, in a cell of 1.54 nm² by 30 Å, with a dipole correction. Its k-mesh is 2×2 shifted for structures and 2×2 shifted for energies, which are extrapolated from a Gaussian smearing of 0.2 eV. Each energy had a search for lower electronic states. rev-vdW-DF2's also tested for a magnet, and the other methods have spin only where it found one. Free molecules and solids were relaxed in rev-vdW-DF2 too, in cells and meshes of their own, and each method has one cutoff for them and the slab. Atoms count as bonded within 1.22 times the sum of their covalent radii plus 0.1 Å, and hollows of different stacking aren't told apart. Wavenumbers are with the slab held still, so by the reduced mass the stretch of a bond to one of its atoms is too low, by up to about half where that atom is much the lighter.", "search": "The learned potential PET-MAD relaxed 112 starts, which were made by docking it at random sites. It then tried 96 changes to the lowest. Another learned potential relaxed 144 more starts. DFT relaxed 3 of the proposed structures.", "known_errors": ["Against 9 binding energies of H, O and small molecules on Ru, Rh and Ir, derived from measurements, the mean absolute error was 0.33 eV (29% of the mean size) in rev-vdW-DF2, 0.49 (43%) in r²SCAN+rVV10, 0.33 (29%) in optB88-vdW and 0.29 (25%) in RPBE. In rev-vdW-DF2, all of them were too strong. RPBE's error is mostly that of NH₃ and two alkanes, which it binds too weakly or not at all. In rev-vdW-DF2, 7 differences between them of over 0.2 eV (0.61 on average) were 25% off, and 100% had the right sign. So rev-vdW-DF2 missed our pass mark (0.2 eV and 25%, with differences under 50% off and 85% right in sign). Trends between faces are barely tested. No measured case had a halogen, a precursor or a large ligand, or was on Mo or a compound.", "In all 26 whole reactions that were checked against tabulated enthalpies (of metal halides, carbonyls and RuO₄), all four methods put the way from the gaseous precursor to the film too far uphill, by a mean 1.6 to 1.9 eV a molecule (47% to 57% of the mean size). Their spread doesn't show this error, and how it's shared among the steps is unknown.", "A random 75 early fragments were searched again, about three times as hard and from another seed. In rev-vdW-DF2 that found a state over 0.1 eV lower (3% of a mean formation energy) in 6 of them, by at most 0.8 eV. The larger ones among them had had about 50 to 65 starts on PET-MAD, where later ones have 112."], "first_starts_that_became_something_else_on_PET-MAD": {"Ni(CH3N(CH3)CH2C(CH3)O)* + dmap*": 21, "Ni(dmap)* + CH3N(CH3)CH2C(CH3)O*": 10, "Ni* + dmap* + CH3N(CH3)CH2C(CH3)O*": 2}, "formation_energy_eV": {"reaction": "Ni(solid) + 10 CH4(g) + 2 H2O(g) + 2 NH3(g) → Ni(CH3N(CH3)CH2C(CH3)O)(dmap)* + 13.5 H2(g)", "rev-vdW-DF2": 7.04, "r²SCAN+rVV10": 7.88, "optB88-vdW": 6.62, "RPBE": 11.86, "range": "5.24 eV, 63% of their mean size (1.26 eV without RPBE)", "signs": "agree"}, "in_rev-vdW-DF2": {"bonded": "Ni to 1 Ni and 2 Si; O to 1 Si; C to 1 Si; N to 1 Si", "bonds_to_the_slab_Å": {"Ni1–Si(s)": [2.26, 2.4], "Ni1–Ni(s)": [2.46], "O8–Si(s)": [1.67], "C25–Si(s)": [2.05], "N30–Si(s)": [2.09]}, "own_bonds_Å": {"C2–C6": 1.52, "C6–O8": 1.43, "C6–C9": 1.54, "Ni1–N12": 2.08, "C9–N12": 1.49, "N12–C13": 1.48, "N12–C17": 1.48, "C21–C25": 1.54, "Ni1–O26": 1.92, "C25–O26": 1.37, "C25–C27": 1.54, "C27–N30": 1.51, "N30–C31": 1.49, "N30–C35": 1.49}, "bader_charge_e": -1.47, "bader_charges_e": {"Ni1": 0.28, "C2": 0.03, "C6": 0.51, "O8": -1.34, "C9": 0.29, "N12": -0.91, "C13": 0.29, "C17": 0.28, "C21": -0.0, "C25": 0.14, "O26": -1.08, "C27": 0.25, "N30": -1.09, "C31": 0.27, "C35": 0.27}, "work_function_eV": {"clean": 4.74, "with_it": 3.51}, "d_band_centre_of_the_bonded_atoms_when_clean_eV": -2.66, "largest_move_of_a_slab_atom_Å": 0.18, "poses_and_their_eV_above_it_on_the_structures_mesh": [["Ni to 1 Ni and 2 Si; O to 1 Si; C to 1 Si; N to 1 Si", 0.0], ["Ni to 1 Ni and 2 Si; O to 1 Si; C to 1 Si; N to 1 Si", 0.04], ["Ni to 1 Ni and 2 Si; O to 1 Si; C to 1 Si; N to 1 Si", 0.17]], "structure_Å": "Ni1 0.00 0.00 1.47; C2 2.38 3.82 3.72; H3 3.15 3.62 4.48; H4 1.40 3.86 4.21; H5 2.58 4.81 3.27; C6 2.43 2.77 2.62; H7 3.43 2.83 2.14; O8 1.43 3.08 1.65; C9 2.32 1.30 3.09; H10 2.80 1.26 4.09; H11 2.92 0.67 2.41; N12 0.98 0.65 3.19; C13 0.01 1.49 3.93; H14 -0.18 2.40 3.37; H15 -0.92 0.91 4.04; H16 0.41 1.74 4.94; C17 1.19 -0.62 3.93; H18 1.89 -1.26 3.38; H19 0.23 -1.13 4.03; H20 1.61 -0.41 4.94; C21 -1.38 -3.11 2.82; H22 -1.46 -2.96 3.91; H23 -0.31 -3.16 2.55; H24 -1.83 -4.08 2.56; C25 -2.05 -1.93 2.08; O26 -1.50 -0.73 2.43; C27 -3.54 -2.00 2.48; H28 -3.97 -2.95 2.10; H29 -3.56 -2.03 3.59; N30 -4.52 -0.92 2.11; C31 -4.19 0.38 2.76; H32 -4.14 0.23 3.85; H33 -4.98 1.11 2.52; H34 -3.22 0.74 2.40; C35 -5.84 -1.37 2.64; H36 -6.13 -2.31 2.15; H37 -5.76 -1.52 3.73; H38 -6.60 -0.61 2.42; Ni(s) -0.50 -0.59 -0.86; Si(s) -1.46 1.31 0.09; Si(s) 1.67 -0.47 0.03; Si(s) 1.69 3.25 0.01; Si(s) -1.69 -2.37 0.10; Si(s) -4.83 -0.61 0.06"}, "run_times": ["a search for a fragment's poses with the learned potential PET-MAD (182 atoms): 2,733 s on 16 vCPUs (Intel Xeon).", "relaxations with a learned potential, and not DFT (182 atoms): 29 s on one shared H100.", "rev-vdW-DF2 relaxation of a slab, 4 runs (144 to 182 atoms): 56 to 2,090 s each on 16 vCPUs (AMD EPYC, Intel Xeon).", "rev-vdW-DF2 single point on a slab, with a search for lower electronic states, 3 runs (144 to 182 atoms): 43 to 1,671 s each on 16 vCPUs (AMD EPYC, Intel Xeon).", "r²SCAN+rVV10 single point on a slab, with a search for lower electronic states, 2 runs (144 to 182 atoms): 229 to 424 s each on 16 vCPUs (AMD EPYC).", "optB88-vdW single point on a slab, with a search for lower electronic states, 2 runs (144 to 182 atoms): 49 to 244 s each on 16 vCPUs (AMD EPYC, Intel Xeon).", "RPBE single point on a slab, with a search for lower electronic states, 2 runs (144 to 182 atoms): 35 to 64 s each on 16 vCPUs (AMD EPYC, Intel Xeon).", "rev-vdW-DF2 force constants of an adsorbate by finite differences in the DFT code, 7 runs (182 atoms): 1,130 to 2,400 s each on 16 vCPUs (AMD EPYC, Intel Xeon)."]}